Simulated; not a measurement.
{"formula": "Ga2GeBr6Cl2", "space_group": "P-3", "property": "refractive index and optical absorption", "method": {"name": "r²SCAN+rVV10 by independent particles, moved to HSE06's gap, without excitons, local fields, phonons or spin–orbit coupling", "program": "dft", "known_error": "In our tests on 54 crystals with direct gaps over 1.2 eV, it missed the refractive index measured below the gap by 3% on average, while Abbe numbers were about a quarter too high, and absorption near the edge was often only half the measured."}, "notes": ["Local fields would lower the index and the absorption most for light polarised perpendicular to its layers. In our tests on four layered semiconductors, that index less the one within the layers was 0.2 to 0.6 too high, so a large birefringence may be half the real one, and a small one many times too small or of the wrong sign.", "The onsets share the error of HSE06's gap. In our tests on 31 oxides and halides of Zn, Cd, Ga, In, Ge, Sn or Sb, HSE06's gap was nearly always narrower than the measured one, by 0.55 eV on average.", "The remaining notes are on the crystal's structure and ground state.", "The gap of a halide in r²SCAN+rVV10 is typically 25 to 35% too narrow, by our tests."], "values": {"refractive_index_at_long_wavelengths": 1.97, "electronic_permittivity": 3.89, "refractive_index_at_589_nm": 2.06, "refractive_index_at_589_nm_by_polarisation": {"across c": 2.07, "along c": 2.03}, "birefringence_at_long_wavelengths": 0.028, "birefringence_at_589_nm": 0.033, "abbe_number": 15, "onset_of_direct_absorption_at_1_per_μm_eV": 3.71, "onset_above_band_gap_eV": 0.09, "onset_of_direct_absorption_at_10_per_μm_eV": 3.98, "direct_absorption_at_589_nm_per_μm": 0, "efficiency_of_an_ideal_solar_cell_0.5_μm_thick_by_direct_absorption_percent": 0.5}, "structure": {"cell": {"a": 6.652, "c": 9.279}, "sites": [["Ga", "2d", "1/3", "2/3", 0.2659], ["Ge", "1a", 0, 0, 0], ["Br", "6g", -0.0069, 0.3388, 0.1773], ["Cl", "2d", "1/3", "2/3", 0.4949]], "relaxed_in": "r²SCAN+rVV10", "starting_structure": "a calculated one from the Alexandria database"}, "ground_state": {"method": "r²SCAN+rVV10", "program": "dft", "energy_above_hull_meV_per_atom": 38, "magnetic_order": "none"}, "notes_on_the_results": {"notes": ["Every transition is moved up by 0.59 eV, which makes the least direct gap 3.68 eV, as in HSE06. The band gap in HSE06 is 3.63 eV, and without phonons nothing is absorbed between the two.", "The transition across r²SCAN+rVV10's least direct gap, at A, is allowed: its Kane energy 2|p|²/m is 1.54 eV, as a mean over polarisations (0.00 across c and 4.6 along c).", "Some polarisation reaches 1 per μm at 3.68 eV, and at 3.89 eV all of them do, a spread of 0.21 eV. By axis, it is first reached at 3.89 eV across c and 3.68 eV along c.", "Up to 11 eV, the mean ε₂, smoothed by 0.1 eV, has peaks of 2.8 at 4.2 eV, 4.9 at 4.7 eV, 4.5 at 5.7 eV and 4.1 at 8.8 eV."]}, "run_times": {"this_property": ["HSE06 single point with band energies (11 atoms, 18 k-points, bands at 4 k-points): 13 s on 16 vCPUs (Intel Xeon).", "r²SCAN+rVV10 single point with independent-particle optics (11 atoms, 48 k-points, 110 bands, k·p interpolation between the k-points): 48 s on 4 vCPUs (Intel Xeon).", "r²SCAN+rVV10 single point with independent-particle optics (11 atoms, 48 k-points, 1 k-point for the optics, 26 empty bands): 33 s on 4 vCPUs (Intel Xeon).", "Together these used 8.9 vCPU-minutes."]}}